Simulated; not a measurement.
{"formula": "Sr10In2N3", "space_group": "C2/m", "property": "electric field gradients and quadrupole couplings", "method": {"name": "r²SCAN+rVV10", "program": "dft", "known_error": "In our tests on 74 crystals, none a known magnet or with a U, 83 quadrupole couplings lay typically 10% from the measured ones, but small ones can be far off, and in four salts with nearly degenerate d orbitals Fe's Mössbauer splittings were mostly 1.6 to 3 times too large."}, "notes": ["The gradients are for atoms at rest. Vzz is the tensor's principal value of largest size. A coupling is the size of eQVzz/h, for the isotope's tabulated quadrupole moment Q (Stone, IAEA, INDC(NDS)-0833, 2021). A site's number counts its element's sites in the structure's order.", "Spin–orbit coupling is left out, which can move the gradients at and beside In. In our tests it moved some heavy elements' by next to nothing, and Bi's in Bi₂Se₃ by over half.", "The gradients are those of the magnetic state, whose order, uneven filling of the orbitals or slight distortion can give a site a gradient or an asymmetry that the structure's symmetry forbids. Where it makes a site's atoms differ, the largest is given. An NQR line leaves out the hyperfine field of that order, which would split it.", "The remaining notes are on the crystal's structure and ground state.", "r²SCAN+rVV10 can give a metal moments that are too large, or that the real one lacks, and can choose the wrong order."], "caution": "Some of these results are doubtful; see the notes after them.", "values": {"sites": {"Sr1": {"Vzz_1e21_V_per_m2": -15.7, "asymmetry": 0.09, "isotope": "87Sr", "quadrupole_coupling_size_MHz": 116, "highest_NQR_line_MHz": 19.3}, "Sr2": {"Vzz_1e21_V_per_m2": 6.62, "asymmetry": 0.39, "isotope": "87Sr", "quadrupole_coupling_size_MHz": 48.8, "highest_NQR_line_MHz": 8.04}, "Sr3": {"Vzz_1e21_V_per_m2": -13.4, "asymmetry": 0.89, "isotope": "87Sr", "quadrupole_coupling_size_MHz": 98.7, "highest_NQR_line_MHz": 15.3}, "Sr4": {"Vzz_1e21_V_per_m2": -12.8, "asymmetry": 0.22, "isotope": "87Sr", "quadrupole_coupling_size_MHz": 94.5, "highest_NQR_line_MHz": 15.7}, "Sr5": {"Vzz_1e21_V_per_m2": -4.81, "asymmetry": 0.45, "isotope": "87Sr", "quadrupole_coupling_size_MHz": 35.5, "highest_NQR_line_MHz": 5.81}, "Sr6": {"Vzz_1e21_V_per_m2": 7.67, "asymmetry": 0.1, "isotope": "87Sr", "quadrupole_coupling_size_MHz": 56.6, "highest_NQR_line_MHz": 9.42}, "Sr7": {"Vzz_1e21_V_per_m2": -10.4, "asymmetry": 0.31, "isotope": "87Sr", "quadrupole_coupling_size_MHz": 76.4, "highest_NQR_line_MHz": 12.6}, "Sr8": {"Vzz_1e21_V_per_m2": -9.3, "asymmetry": 0.1, "isotope": "87Sr", "quadrupole_coupling_size_MHz": 68.6, "highest_NQR_line_MHz": 11.4}, "In1": {"Vzz_1e21_V_per_m2": 5.53, "asymmetry": 0.11, "Vzz_axis": "towards a neighbouring Sr", "isotope": "115In", "quadrupole_coupling_size_MHz": 103, "highest_NQR_line_MHz": 17.2}, "In2": {"Vzz_1e21_V_per_m2": -1.71, "asymmetry": 0.19, "Vzz_axis": "at 35° to its shortest bond (to Sr)", "isotope": "115In", "quadrupole_coupling_size_MHz": 32.0, "highest_NQR_line_MHz": 5.32}, "N1": {"Vzz_1e21_V_per_m2": -0.48, "asymmetry": 0.68, "isotope": "14N", "quadrupole_coupling_size_MHz": 0.236, "highest_NQR_line_MHz": 0.217}, "N2": {"Vzz_1e21_V_per_m2": 1.83, "asymmetry": 0.31, "isotope": "14N", "quadrupole_coupling_size_MHz": 0.905, "highest_NQR_line_MHz": 0.749}, "N3": {"Vzz_1e21_V_per_m2": 1.26, "asymmetry": 0.55, "isotope": "14N", "quadrupole_coupling_size_MHz": 0.623, "highest_NQR_line_MHz": 0.553}}}, "structure": {"cell": {"a": 24.311, "b": 7.641, "c": 10.683, "beta": 111.97}, "sites": [["Sr", "4e", 0.25, 0.25, 0], ["Sr", "4h", 0, 0.2268, 0.5], ["Sr", "4i", 0.0248, 0, 0.188], ["Sr", "4i", 0.1376, 0, 0.7484], ["Sr", "4i", 0.2325, 0, 0.2608], ["Sr", "4i", 0.4823, 0, 0.8265], ["Sr", "8j", 0.1123, 0.2517, 0.0266], ["Sr", "8j", 0.1506, 0.2351, 0.4726], ["In", "4i", 0.2792, 0, 0.7097], ["In", "4i", 0.3836, 0, 0.2627], ["N", "4g", 0, 0.2536, 0], ["N", "4i", 0.0736, 0, 0.4621], ["N", "4i", 0.1763, 0, 0.0092]], "relaxed_in": "r²SCAN+rVV10", "starting_structure": "a calculated one from the Alexandria database"}, "ground_state": {"method": "r²SCAN+rVV10", "program": "dft", "energy_above_hull_meV_per_atom": 44, "magnetic_order": "ferromagnetic", "kind_of_order_is_decided_in_this_method": false}, "notes_on_the_results": {"notes": ["By Löwdin's projections, In1's p orbital along the axis of Vzz holds 0.83 electrons, and the two across it 0.91 each on average; In2's p orbital along the axis of Vzz holds 0.90 electrons, and the two across it 0.86 each on average. These counts move charge from anions to cations, so they compare only between sites with like neighbours, and to about 0.03 electron. In our tests an imbalance of under 0.2 electron followed the gradient poorly.", "At Sr1, Sr2, Sr3, Sr4, Sr5, Sr6, Sr7, Sr8, N1, N2 and N3, a coarser mesh of k-points may change the gradient by up to a quarter, or by 0.04 × 10²¹ V/m² where it is small.", "Where the asymmetry is near 1, Vzz's sign and axis say little.", "The remaining notes are on the crystal's structure and ground state.", "The magnetic order is undecided, since the lowest states are too close to rank with confidence.", "The ground state's bands, in r²SCAN+rVV10, touch or overlap only slightly, and that functional can close a real gap."]}, "run_times": {"this_property": ["r²SCAN+rVV10 single point with electric field gradients, 2 runs (30 atoms, spin-polarised): 4.2 min (135 k-points) and 5.4 min (64 k-points) on 16 vCPUs (Intel Xeon).", "r²SCAN+rVV10 single point (30 atoms, 120 k-points, spin-polarised): 8.1 min on 16 vCPUs (Intel Xeon).", "Together these used 4.7 vCPU-hours."]}}